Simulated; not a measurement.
{"formula": "LaAsS3", "space_group": "Pna2_1", "property": "band gap", "method": {"name": "HSE06, without phonons or spin–orbit coupling, but for the values that name the coupling", "program": "dft", "known_error": "In our tests on 150 semiconductors to which it gave 1 to 4 eV, HSE06 missed the measured gap by 0.3 eV on average, and was up to about 1 eV too narrow in ionic ones."}, "notes": ["HSE06's band edges were sought on its k-mesh, at points where the ground state's bands lie at or near their edges, and where its own levels pointed to a narrower gap. So a place that symmetry doesn't fix is usually taken from those bands, and is only rough.", "Coordinates of k are in the reciprocal axes of the conventional cell."], "caution": "The crystal's structure or ground state is in some doubt; see the notes after the results.", "values": {"band_gap_eV": 1.79, "gap_type": "indirect", "valence_top_at": "Γ", "conduction_bottom_at": "near k = (0.07, 0.24, 0)", "least_direct_gap_eV": 1.84, "least_direct_gap_at": "Γ", "band_gap_with_spin_orbit_eV": 1.78}, "structure": {"cell": {"a": 7.515, "b": 6.637, "c": 9.602}, "sites": [["La", "4a", 0.1109, 0.0406, 0], ["As", "4a", 0.0415, 0.5381, 0.2138], ["S", "4a", 0.0327, 0.3591, 0.4955], ["S", "4a", 0.1695, 0.8214, 0.3019], ["S", "4a", 0.2017, 0.8502, 0.6826]], "relaxed_in": "r²SCAN", "starting_structure": "a calculated one from the Alexandria database"}, "ground_state": {"method": "r²SCAN", "program": "dft", "energy_above_hull_meV_per_atom": 39, "band_gap_eV": 1.39, "magnetic_order": "none"}, "notes_on_the_results": {"notes": ["At their nearest, the two edges' k-points lie 0.24 Å⁻¹ apart.", "The gap with spin–orbit coupling is HSE06's, less the 0.01 eV that the coupling takes from the gap in r²SCAN on this structure.", "The remaining notes are on the crystal's structure and ground state.", "Another structure of this formula, one built by analogy with a form of LaAsO₃, in space group P2_1/m, lies 33 meV per atom below the crystal."]}, "run_times": {"this_property": ["HSE06 single point with band energies (20 atoms, 36 k-points, bands at 6 k-points): 49 s on 32 vCPUs (AMD EPYC).", "r²SCAN+SOC single point with band energies (20 atoms, 24 k-points, with a search for the band edges over many further k-points): 2.0 min on 16 vCPUs (AMD EPYC).", "Together these used 59 vCPU-minutes.", "Of these, the runs added for a study of the band edges with spin–orbit coupling (methods run: r²SCAN+SOC) used 33 vCPU-minutes.", "A calculation may also rest on runs that weren't added for it."]}}